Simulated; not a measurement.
{"formula": "CuRuI6", "space_group": "C2/m", "property": "orbital make-up of the electronic states", "method": {"name": "r²SCAN+U+rVV10 (U = 3 eV on Cu), with Löwdin's projections of the states", "program": "our DFT code", "known_error": "In our tests on eleven compounds of Cr to Ni, VASP's U, which acts on other orbitals than our DFT code's, gave the d states 1 to 9 points more of the valence edge, in one made the lowest empty state another band's, and moved the d states' centre up by up to 0.4 eV and the anion's p down by up to 0.6 in the five where those were compared, while another choice of orbitals often changes a share by 10 to 60% of itself."}, "notes": ["Our DFT code projects the states on free atoms' orbitals, made orthogonal by Löwdin's method, and our own script averages over energy, so counts and shares are approximate.", "A shell's centre is the mean energy of the middle 80% of its filled states, over all its element's atoms, and its marks are the means around their 10% and 90% points. Its count includes its share of the bonds, so a formally empty shell has one too.", "Energies are from the Fermi level, and states are counted down to −12 eV, or −17 for I 5p. A shell may have gaps between its marks, so its centre is a mean and needn't be a level. Weight in a distant band can pull a mark far out, and the centre too.", "The U lowers the filled states of the shell that it acts on and raises the empty ones, so these figures depend on its size.", "Densities of states are of both spins, and are converged to about 5%, except beside narrow peaks and in dips. Those at the Fermi level are averaged over about 0.1 eV, so beside a steep edge they take in its tail.", "The rest of the states lies in shells that aren't named, such as most elements' outer s, or in no orbital, as between the atoms. Most metals' empty p shells aren't projected on, so their neighbours' counts and shares take in part of that weight.", "These states are calculated without spin–orbit coupling, which would split I 5p.", "The remaining notes are on the crystal's structure and ground state.", "The magnetic orders were compared without spin–orbit coupling, which is strong on Ru, and can change which is lowest.", "r²SCAN+U+rVV10 can choose the wrong magnetic order, or give one to a crystal that really has none."], "caution": "The crystal's structure or ground state is in some doubt; see the notes after the results.", "values": {"filled_shells": {"Cu 3d": {"electrons_per_atom": 9.7, "centre_eV": -3.24, "lower_mark_eV": -4.1, "upper_mark_eV": -1.7}, "Ru 4d": {"electrons_per_atom": 6.9, "centre_eV": -2.59, "lower_mark_eV": -4.3, "upper_mark_eV": -0.4}, "I 5p": {"electrons_per_atom": 5.1, "centre_eV": -2.33, "lower_mark_eV": -4.5, "upper_mark_eV": -0.4}}, "states_at_the_fermi_level_per_eV_per_atom": 0.73, "mean_states_per_eV_per_atom_in_ranges_from_the_fermi_level": {"−1.5 to 0 eV": 1.21, "−0.3 to 0 eV": 1.05, "0 to 0.3 eV": 0.64, "0 to 1.5 eV": 0.28}, "shares_at_the_fermi_level_percent": {"I 5p": 63, "Ru 4d": 28, "Cu 3d": 7, "the rest": 2}, "states_at_the_fermi_level_per_eV_per_atom_of_its_element": {"Cu 3d": 0.42, "Ru 4d": 1.63, "I 5p": 0.61}}, "structure": {"cell": {"a": 6.912, "b": 11.74, "c": 6.366, "beta": 93.98}, "sites": [["Cu", "2a", 0, 0, 0], ["Ru", "2c", 0, 0, 0.5], ["I", "4i", 0.3176, 0, 0.7698], ["I", "8j", 0.162, 0.1625, 0.2713]], "relaxed_in": "r²SCAN+U+rVV10 (U = 3 eV on Cu)", "starting_structure": "a calculated one from the Alexandria database"}, "ground_state": {"method": "r²SCAN+U+rVV10", "program": "our DFT code", "energy_above_hull_meV_per_atom": 85, "magnetic_order": "antiferromagnetic"}, "notes_on_the_results": {"notes": ["Within 1.5 eV of the Fermi level the density of states, per eV and atom and averaged over about 0.1 eV, is highest (1.49) at −0.50 eV. It stays above half of that from −1.98 to −0.03 eV, which reaches beyond those 1.5 eV. Unaveraged, it is under 0.002, as in a gap or a very light band, from about +0.78 to +1.23 eV.", "The remaining notes are on the crystal's structure and ground state.", "The crystal's relaxation moved far from the starting structure.", "The crystal comes out as a metal with its U, which suits insulators: a U favours moments, and an order of charges or orbitals that would open a gap can be missed."]}, "run_times": {"this_property": ["Our DFT code, r²SCAN+U+rVV10 single point with density of states (16 atoms, 90 k-points, 660-point k-mesh for the density of states, spin-polarised): 3.7 min on 16 vCPUs (Intel Xeon)."]}}